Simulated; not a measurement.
{"formula": "In2ZrBr4Cl2", "space_group": "C2/m", "property": "relaxed structure and formation energy", "method": {"name": "r²SCAN+rVV10", "program": "dft"}, "notes": ["The hull is built from a list of measured and predicted phases of these elements, in the same method. Most of those were relaxed by a learned potential and then loosely by DFT, which in a few left the potential's cell as it was.", "In our tests the cohesive energies of 22 transition metals missed by 0.4 eV per atom on average, and a compound carries its elements' errors in proportion.", "Our list of phases has no other structure of this formula, so none was compared.", "The gap of a halide in r²SCAN+rVV10 is typically 25 to 35% too narrow, by our tests."], "structure": {"cell": {"a": 12.217, "b": 7.386, "c": 7.547, "beta": 127.55}, "sites": [["In", "4i", 0.2441, 0, 0.7392], ["Zr", "2a", 0, 0, 0], ["Br", "8j", 0.0397, 0.2502, 0.7951], ["Cl", "4i", 0.2467, 0, 0.3119]], "relaxed_in": "r²SCAN+rVV10", "before_relaxation": {"source": "a calculated one from the Alexandria database", "space_group": "C2/m", "cell": {"a": 12.906, "b": 7.607, "c": 7.669, "beta": 125.14}, "sites": [["In", "4i", 0.2455, 0, 0.7661], ["Zr", "2a", 0, 0, 0], ["Br", "8j", 0.0516, 0.2461, 0.8123], ["Cl", "4i", 0.2238, 0, 0.3097]]}}, "values": {"formation_energy_eV_per_atom": -1.394, "energy_above_hull_meV_per_atom": 1, "cohesive_energy_eV_per_atom": 3.6, "band_gap_eV": 2.27, "gap_is_direct": false, "least_direct_gap_eV": 2.54, "density_g_per_cm3": 4.37, "volume_Å3_per_atom": 30.0, "magnetic_order": "none", "dimensions_of_bonding": 3, "is_polar": false, "nearest_neighbours_Å": {"Zr–Cl": 2.45, "Zr–Br": 2.64, "In–Cl": 3.24}, "neighbours": {"In": "3 Cl (1 at 3.24 and 2 at 3.72 Å) and 4 Br (2 at 3.33 and 2 at 3.38 Å) [4 more Br at 3.83 to 3.84 Å]", "Zr": "2 Cl at 2.45 Å and 4 Br at 2.64 Å [ZrCl₂Br₄ octahedron]", "Br": "1 Zr at 2.64 Å and 2 In at 3.33 and 3.38 Å", "Cl": "1 Zr at 2.45 Å and 3 In (1 at 3.24 and 2 at 3.72 Å)"}, "lowest_mixture_of_other_formulas": [{"formula": "In2ZrBr6", "space_group": "P2_1/c", "share_of_atoms": 0.667, "formation_energy_eV_per_atom": -1.244, "structure_is_from": "OQMD"}, {"formula": "In2ZrCl6", "space_group": "P4/mnc", "share_of_atoms": 0.333, "formation_energy_eV_per_atom": -1.697, "structure_is_by_analogy": true}], "energy_above_that_mixture_meV_per_atom": 1}, "notes_on_the_results": {"notes": ["DFT reaches this structure both by itself and after a learned potential has taken the relaxation's first steps. No distortion of lower symmetry was looked for, except any that an order of spins or orbitals brings, so the crystal may be unstable against one.", "Through its 4 Br and 3 Cl, In shares edges with 4 In and 3 Zr, and corners with 2 In and 1 Zr. Through its 4 Br and 2 Cl, Zr shares edges with 6 In, and corners with 2 In.", "The formation energy is relative to fcc In, ω-Zr (lower in r²SCAN+rVV10 than its usual form), solid Br₂ and Cl₂ molecules.", "No moments survive from a start with parallel spins.", "The band gap is indirect, from the zone-boundary point k = (1, 0, 0) to Γ. The least direct gap lies at the zone-boundary point k = (1, 0, 0). Here k is in the reciprocal axes of the conventional cell."], "on_the_method": {"known_error": "On compounds with a large volume per atom in our tests, it missed measured formation enthalpies by 0.06 eV per atom and volumes by 1.7% on average. Its competing phases and elements may have used any of our builds. Put on one zero, their energies agreed within 0.13 meV per atom in nine of ten, but about one magnetic run in fifty ended in another state."}}, "run_times": {"relaxation_and_ground_state": ["The learned potential PET-MAD, first guess at the structure, which DFT may not use (9 atoms): 17 s on 4 vCPUs (Intel Xeon).", "r²SCAN+rVV10 single point, 2 runs (9 atoms, spin-polarised): 16 s (36 k-points) and 17 s (3×3×3 k-mesh) on 4 vCPUs (Intel Xeon).", "r²SCAN+rVV10 relaxation, 2 runs (9 atoms): 5 s (144 k-points, 2 steps) and 10 s (36 k-points, 8 steps) on 16 vCPUs.", "r²SCAN+rVV10 relaxation, 2 runs (9 atoms, 24 k-points, 5 steps): 12 to 16 s each on 4 vCPUs (Intel Xeon).", "r²SCAN+rVV10 single point with band energies (9 atoms, 36 k-points, bands at 77 k-points): 4 s on 16 vCPUs (AMD EPYC).", "r²SCAN+rVV10 single point with band energies (9 atoms, 36 k-points, bands at 20 k-points): 20 s on 4 vCPUs (Intel Xeon).", "Together these used 12 vCPU-minutes."]}}